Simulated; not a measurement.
{"formula": "Th3N4", "space_group": "R-3m", "property": "Seebeck coefficient against doping and temperature", "of": {"carriers": "electrons"}, "method": {"name": "Boltzmann equation at a constant relaxation time, on HSE06's bands with spin–orbit coupling, as our own script fitted them to its levels and r²SCAN's", "program": "The DFT code and BoltzTraP2 26.3.1", "known_error": "In our only tests with gaps over 1 eV in r²SCAN, on three oxides and TiCoSb, whose gaps reach 2.2 eV, it fell short of all 14 measured coefficients, typically by a third. Our checks add no k-points between the lines that a note describes, so a value can occasionally be off by several times what they show, above all where many bands cross near an edge, as in a supercell."}, "notes": ["Each mass is that of one parabolic band with as many electrons and the same conductivity or Seebeck coefficient.", "The values without an axis are for grains of all orientations side by side.", "While one sign of carrier conducts, the coefficient depends on how the relaxation time changes with energy, and not on its length. The second set of values has scattering in proportion to the density of states, which in doped crystals missed measurements by more, nearly always falling short, and sometimes had the wrong sign.", "The highest power factor is sought among the dopings of 10¹⁷ to 10²¹ per cm³ that give the coefficient the carriers' own sign, and leave the Fermi level within 0.5 eV of the gap.", "Doping only moves the Fermi level in the static crystal's bands, which is crude at 10²¹ per cm³. Phonon drag and polarons are left out, and whether the crystal can be so doped or so heated isn't calculated.", "The remaining notes are on the crystal's structure and ground state.", "The gap in r²SCAN is typically 20 to 30% too narrow, by our tests."], "structure": {"cell": {"a": 3.874, "c": 27.468}, "sites": [["Th", "3a", 0, 0, 0], ["Th", "6c", 0, 0, 0.2219], ["N", "6c", 0, 0, 0.1325], ["N", "6c", 0, 0, 0.377]], "relaxed_in": "r²SCAN", "starting_structure": "a measured one from the Crystallography Open Database"}, "values": {"net_doping_per_cm3": [1e+18, 1e+19, 1e+20, 1e+21], "seebeck_coefficient_microvolt_per_K": {"300 K": [-617, -419, -227, -72], "600 K": [-701, -503, -307, -126], "900 K": [-746, -548, -350, -160]}, "seebeck_coefficient_with_scattering_by_density_of_states_microvolt_per_K": {"300 K": [-575, -377, -188, -47], "600 K": [-658, -460, -265, -89], "900 K": [-703, -504, -307, -119]}, "seebeck_coefficient_by_axis_microvolt_per_K": {"a": {"300 K": [-616, -418, -226, -72], "600 K": [-702, -503, -307, -128], "900 K": [-749, -550, -353, -164]}, "c": {"300 K": [-619, -422, -229, -72], "600 K": [-701, -503, -306, -122], "900 K": [-741, -543, -345, -152]}}, "conductivity_over_relaxation_time_1e18_per_ohm_m_s": {"300 K": [0.035, 0.35, 3.5, 32], "600 K": [0.033, 0.33, 3.3, 30], "900 K": [0.03, 0.3, 3.0, 28]}, "conductivity_over_relaxation_time_by_axis_1e18_per_ohm_m_s": {"a": {"300 K": [0.032, 0.32, 3.2, 29], "600 K": [0.03, 0.3, 3.0, 28], "900 K": [0.028, 0.28, 2.7, 26]}, "c": {"300 K": [0.041, 0.41, 4.1, 38], "600 K": [0.039, 0.39, 3.8, 36], "900 K": [0.035, 0.35, 3.5, 32]}}, "fermi_level_above_the_conduction_band_bottom_eV": {"300 K": [-0.12, -0.06, 0.0, 0.13], "600 K": [-0.3, -0.18, -0.05, 0.11], "900 K": [-0.5, -0.32, -0.13, 0.08]}, "conductivity_mass_in_electron_masses": {"300 K": [0.8, 0.8, 0.81, 0.88], "600 K": [0.86, 0.86, 0.86, 0.93], "900 K": [0.94, 0.94, 0.94, 1.0]}, "seebeck_mass_in_electron_masses": {"300 K": [2.6, 2.6, 2.6, 2.5], "600 K": [2.5, 2.5, 2.5, 2.4], "900 K": [2.4, 2.4, 2.3, 2.2]}, "highest_power_factor_over_relaxation_time_1e10_W_per_m_K2_s": {"300 K": 21, "600 K": 50, "900 K": 71}, "doping_at_that_power_factor_per_cm3": {"300 K": 3e+20, "600 K": 7e+20, "900 K": 9e+20}, "seebeck_coefficient_at_that_power_factor_microvolt_per_K": {"300 K": -143, "600 K": -156, "900 K": -172}, "gap_of_these_bands_eV": 2.28}, "ground_state": {"method": "r²SCAN", "program": "dft", "energy_above_hull_meV_per_atom": 0, "magnetic_order": "none"}, "notes_on_the_results": {"notes": ["The bands are r²SCAN's, corrected by a fit to HSE06's own levels at 56 k-points. Near the edges the fit misses a point that is left out of it by about 4 meV, on average.", "The bands have a gap of 2.28 eV, against a gap of 1.69 eV in r²SCAN with spin–orbit coupling. HSE06 places f bands only roughly, so these results would be unreliable if the narrow f bands of Th lay near a band edge, which this calculation doesn't tell.", "Within 0.3 eV of their bottom, the conduction bands have minima at the zone-boundary point k = (0, 0.5, 1) (3 valleys). Here k is in the reciprocal axes of the conventional cell. Valleys with a barrier of under 15 meV between them count as one. Where two bands cross, the interpolation can make the crossing look like a valley.", "The sums count the calculated bands' states within 1.2 eV of the band edges, with BoltzTraP2's limit on the Fermi function's argument (fd._FD_XMAX) set to 60. For the second set, our script finds the mean squared velocity at each energy in bins of 0.005 meV, on up to eight randomly shifted k-meshes.", "BoltzTraP2 interpolated the bands from 642 k-points that symmetry leaves distinct, and misses further points near the edges by about 1 meV. The crystal's lattice planes lie up to 9.2 Å apart, so each k-point near a band edge was put on a line of 12 across the zone, at right angles to those planes. As a check, the sums were repeated with lines of half as many, and with a Fourier series that is smoother from one line to the next, each time with other random shifts. That changes the given tables of Seebeck coefficients and conductivities by 1% or less, with a coefficient's size taken as at least 86 μV/K and at most 500."]}, "run_times": {"this_property": ["r²SCAN+SOC single point with band energies, 2 runs (7 atoms, 100 k-points): 11 s (bands at 49 k-points) and 21 s (bands at 157 k-points) on 16 vCPUs (AMD EPYC).", "r²SCAN+SOC single point with band energies, 3 runs (7 atoms, 100 k-points): from 11 s (bands at 4 k-points) to 15 s (bands at 24 k-points) on 4 vCPUs (AMD EPYC), summing to 38 s.", "Gaussian-process model of a hybrid's correction to the bands, 3 runs: 1 s each on 4 vCPUs, summing to 3 s.", "HSE06+SOC single point with band energies, 2 runs (7 atoms, 49 k-points, light settings): 59 s (bands at 20 k-points) and 72 s (bands at 28 k-points) on 16 vCPUs (AMD EPYC).", "r²SCAN+SOC single point with band energies, 3 runs (7 atoms, 100 k-points): from 20 s (bands at 152 k-points) to 30 s (bands at 153 k-points) on 16 vCPUs (Intel Xeon), summing to 77 s.", "BoltzTraP2, band interpolation and Boltzmann transport, 3 runs (7 atoms, 8 bands): from 23 s to 27 s (both of those: 642 irreducible k-points) on 4 vCPUs (AMD EPYC), summing to 74 s.", "BoltzTraP2, band interpolation and search for valleys (7 atoms, 8 bands, 190 irreducible k-points): 6 s on 4 vCPUs (AMD EPYC).", "Together these used 72 vCPU-minutes."]}}